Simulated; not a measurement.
{"formula": "MgB2C2", "space_group": "Cmce", "property": "dielectric response", "method": {"name": "r²SCAN perturbation theory, at 0 K", "program": "dft", "known_error": "In our tests against measurements, in r²SCAN, electronic permittivities of main-group and closed-shell compounds were typically 4% too high (65 crystals), and static ones under 20 were 4% off (85, mostly measured at room temperature)."}, "notes": ["In our tests on crystals that have gaps under 1.5 eV and no Pb or Bi, the electronic permittivity was up to 40% off.", "The indices and the reflectance, at normal incidence, hold well below the gap and above the vibrations, and the polarisability is by Clausius and Mossotti's relation. A single permittivity is a mean over directions, and the single index and the reflectance follow from the mean electronic permittivity. The principal indices are listed lowest first, and the birefringence is their spread.", "Tensors have x along a and y in the plane of a and b, and a Born tensor is that of the atom at its site's listed position, with a row for each direction of the field. An element's sites are numbered in the structure's order.", "The listed frequencies are harmonic, at Γ and transverse, with each degenerate set given once. Stability away from Γ wasn't calculated.", "The remaining notes are on the crystal's structure and ground state.", "The gap in r²SCAN is typically 20 to 30% too narrow, by our tests."], "caution": "Some of these results are doubtful; see the notes after them.", "values": {"static_permittivity": 12.8, "electronic_permittivity": 8.38, "ionic_permittivity": 4.39, "refractive_index": 2.9, "principal_refractive_indices": [2.385, 3.114, 3.125], "birefringence": 0.74, "reflectance_below_the_gap": 0.237, "electronic_polarisability_Å3_per_formula_unit": 8.07, "static_permittivity_tensor": [[14.5, 0, 0], [0, 14.4, 0], [0, 0, 9.42]], "electronic_permittivity_tensor": [[9.76, 0, 0], [0, 9.7, 0], [0, 0, 5.69]], "born_charges_e": [{"site": "Mg1", "mean": 2.01, "tensor": [[1.76, 0, 0], [0, 1.69, -0.08], [0, 0.12, 2.59]]}, {"site": "Mg2", "mean": 1.96, "tensor": [[1.45, 0, 0], [0, 1.73, 0.07], [0, -0.02, 2.71]]}, {"site": "B1", "mean": 1.65, "tensor": [[2.5, 0, 0.15], [0, 2.3, 0], [0.24, 0, 0.15]]}, {"site": "B2", "mean": 1.36, "tensor": [[1.93, 0, 0], [0, 2.11, -0.25], [0, 0.12, 0.04]]}, {"site": "B3", "mean": 1.52, "tensor": [[2.31, -0.48, -0.19], [-0.31, 2.2, -0.09], [-0.32, -0.34, 0.06]]}, {"site": "C1", "mean": -2.57, "tensor": [[-3.29, 0, 0.56], [0, -3.14, 0], [0.19, 0, -1.27]]}, {"site": "C2", "mean": -2.54, "tensor": [[-2.94, 0, 0], [0, -3.08, 0.29], [0, 0.17, -1.59]]}, {"site": "C3", "mean": -2.46, "tensor": [[-3.01, -0.15, 0.16], [0.18, -3.0, -0.23], [-0.18, -0.29, -1.37]]}], "infrared_active_frequencies_cm-1": [192, 195, 231, 235, 254, 255, 272, 282, 305, 330, 350, 378, 399, 405, 448, 453, 518, 531, 563, 681, 688, 689, 706, 741, 747, 747, 770, 771, 782, 828, 831, 861, 1018, 1024, 1025, 1061, 1077, 1080, 1107, 1121, 1131, 1181, 1186, 1203, 1228], "permittivity_that_each_adds": [0.07, 0.41, 0.72, 0.44, 0.02, 0.05, 0.0, 0.04, 0.05, 0.0, 0.46, 0.14, 0.25, 0.05, 0.35, 0.0, 0.0, 0.01, 0.01, 0.0, 0.0, 0.0, 0.0, 0.01, 0.01, 0.04, 0.01, 0.0, 0.0, 0.03, 0.0, 0.0, 0.0, 0.0, 0.0, 0.0, 0.04, 0.0, 0.03, 0.06, 0.0, 0.01, 0.55, 0.51, 0.0], "other_optical_frequencies_cm-1": [111, 128, 174, 181, 189, 190, 195, 213, 227, 228, 243, 259, 268, 276, 313, 324, 332, 334, 351, 371, 373, 378, 396, 428, 450, 518, 519, 525, 527, 528, 532, 566, 681, 687, 689, 690, 691, 695, 736, 746, 748, 751, 753, 765, 767, 776, 777, 780, 834, 838, 865, 1015, 1015, 1019, 1035, 1040, 1064, 1066, 1066, 1075, 1084, 1111, 1114, 1131, 1142, 1154, 1188, 1193, 1204, 1204, 1214, 1219], "highest_polar_longitudinal_frequency_cm-1": 1302}, "structure": {"cell": {"a": 10.881, "b": 9.429, "c": 7.413}, "sites": [["Mg", "8d", 0.1523, 0, 0], ["Mg", "8f", 0, 0.221, 0.4893], ["B", "8e", 0.25, 0.0941, 0.25], ["B", "8f", 0, 0.0883, 0.2242], ["B", "16g", 0.1278, 0.1592, 0.7448], ["C", "8e", 0.25, 0.4267, 0.25], ["C", "8f", 0, 0.0795, 0.7696], ["C", "16g", 0.1245, 0.1746, 0.2238]], "relaxed_in": "r²SCAN", "starting_structure": "a calculated one from the Materials Project"}, "ground_state": {"method": "r²SCAN", "program": "dft", "energy_above_hull_meV_per_atom": 0, "magnetic_order": "none"}, "notes_on_the_results": {"notes": ["The k-mesh may be coarse for the vibrations. It wasn't refined further, since a small error in their forces would change the static permittivity by under 4%.", "The least direct gap is only 1.46 eV in r²SCAN, whose gaps are usually too narrow, so the electronic permittivity and the figures that grow with it may be too large. In our tests r²SCAN's ε∞ was 7% above measurement in GaAs, but 29% in Cu₂O, whose band edge has d states.", "Of the 4.39 that the ions add to the mean permittivity, 0.72 comes from the vibration at 231 cm⁻¹ (kinetic energy 63% Mg, 19% C and 17% B), 0.55 from that at 1186 cm⁻¹ (56% B and 44% C) and 0.51 from that at 1203 cm⁻¹ (52% B and 48% C). The lowest vibration that adds 0.1 or more is at 195 cm⁻¹ (65% Mg, 18% C and 17% B), and adds 0.41. The polar vibrations' mean frequency, weighted by what each adds and taken over inverse squares, is 314 cm⁻¹.", "The lowest optical vibration's kinetic energy is 47% C, 42% B and 11% Mg, and the highest one's 51% B and 48% C.", "The structure's symmetry forbids piezoelectricity."]}, "run_times": {"this_property": ["r²SCAN DFPT Γ-point phonons, permittivity and Born charges with their ground state (40 atoms, 72 k-points, further k-points of its own for the field's response): 3.1 min on 16 vCPUs (AMD EPYC)."]}}